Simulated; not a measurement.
{"series": "dissociative adsorption, as the crystal changes (reaction: H₂O(g) → OH* + H*; face: (001)-2×1; cover of the other sites: H; site: the two atoms of one dimer)", "what_changes": "the crystal", "about": "These values are gathered from the members' own records, and the series may have further members that aren't given here. A pair of members is compared in the methods that have both. The methods disagree on it if two put it in opposite orders, each by more than any stated margin, and it's otherwise too close to tell if one is within that margin. Signs are counted likewise. A percentage is null where the mean size is within the margin. Agreement between methods doesn't show that they're right.", "quantities": [{"quantity": "the barrier from the lowest earlier minimum on the surface to the saddle, in eV", "methods_and_checks": [{"for": ["3C-SiC, at the two atoms of one dimer (bare Si and bare Si)"], "about": "Plane-wave PAW DFT on slabs in the DFT code, with no zero-point terms. A learned potential proposed the structures, r²SCAN+rVV10 converged them, and any other method is a single point on those. This sort of step missed our check against measurements. Against 3 measured activation energies of hydrides' and HCl's sticking on Si(001) and Ge(001), with zero-point terms added and the lowest of our mechanisms for each, r²SCAN+rVV10 was off by 0.33 eV on average (98% of their mean size), and too low in each. On the same structures the error was 0.26 eV (77%) in HSE06-D3(BJ), 0.21 eV (62%) in rev-vdW-DF2, 0.19 eV (57%) in RPBE. An apparent activation energy of sticking is only a rough measure of the saddle's energy from the gas. RPBE has no dispersion term, so can put a state that dispersion binds, as it does a large adsorbed molecule, far too high. The methods' agreement is therefore also counted without it."}, {"for": ["Ge, at the two atoms of one dimer (bare Ge and bare Ge)", "Si, at the two atoms of one dimer (bare Si and bare Si)", "diamond, at the two atoms of one dimer (bare C and bare C)"], "about": "Plane-wave PAW DFT on slabs in the DFT code, with no zero-point terms. A learned potential proposed the structures, r²SCAN+rVV10 converged them, and any other method is a single point on those. This sort of step missed our check against measurements. Against 3 measured activation energies of hydrides' and HCl's sticking on Si(001) and Ge(001), with zero-point terms added and the lowest of our mechanisms for each, r²SCAN+rVV10 was off by 0.33 eV on average (98% of their mean size), and too low in each. On the same structures the error was 0.26 eV (77%) in HSE06-D3(BJ), 0.21 eV (62%) in rev-vdW-DF2, 0.19 eV (57%) in RPBE. An apparent activation energy of sticking is only a rough measure of the saddle's energy from the gas. RPBE has no dispersion term, so can put a state that dispersion binds, as it does a large adsorbed molecule, far too high. The methods' agreement is therefore also counted without it. A value “on a cluster” is a hybrid's on the slab, corrected to the named method on a cluster that is cut from it, and so isn't independent of that hybrid's."}], "members": [{"member": "3C-SiC, at the two atoms of one dimer (bare Si and bare Si)", "r²SCAN+rVV10": 0.34, "HSE06-D3(BJ)": 0.39, "rev-vdW-DF2": 0.35, "RPBE": 0.34}, {"member": "Ge, at the two atoms of one dimer (bare Ge and bare Ge)", "r²SCAN+rVV10": 0.67, "HSE06-D3(BJ)": 0.81, "rev-vdW-DF2": 0.75, "RPBE": 0.83, "ωB97M-V on a cluster": 0.92}, {"member": "Si, at the two atoms of one dimer (bare Si and bare Si)", "r²SCAN+rVV10": 0.21, "CCSD(T) on a cluster": 0.36, "HSE06-D3(BJ)": 0.29, "rev-vdW-DF2": 0.22, "RPBE": 0.26, "ωB97M-V on a cluster": 0.38}, {"member": "diamond, at the two atoms of one dimer (bare C and bare C)", "r²SCAN+rVV10": 0.93, "CCSD(T) on a cluster": 1.23, "HSE06-D3(BJ)": 1.01, "rev-vdW-DF2": 0.91, "RPBE": 1.19, "ωB97M-V": 1.0}], "agreement": {"margin": 0.03, "all methods but RPBE and ωB97M-V on a cluster and CCSD(T) on a cluster": {"on_each_member's_sign": {"agree": 4, "disagree": 0}, "on_each_pair's_order": {"agree": 6, "disagree": 0}}, "all methods": {"on_each_member's_sign": {"agree": 4, "disagree": 0}, "on_each_pair's_order": {"agree": 6, "disagree": 0}}, "HSE06-D3(BJ) against r²SCAN+rVV10": {"on_each_member's_sign": {"agree": 4, "disagree": 0}, "on_each_pair's_order": {"agree": 6, "disagree": 0}, "mean_difference": 0.0875, "mean_absolute_difference_as_percent_of_the_mean_size": 16.3, "mean_absolute_difference_in_changes_between_members_as_percent_of_their_mean_size": 10.8}, "rev-vdW-DF2 against r²SCAN+rVV10": {"on_each_member's_sign": {"agree": 4, "disagree": 0}, "on_each_pair's_order": {"agree": 6, "disagree": 0}, "mean_difference": 0.02, "mean_absolute_difference_as_percent_of_the_mean_size": 5.6, "mean_absolute_difference_in_changes_between_members_as_percent_of_their_mean_size": 12.0}, "RPBE against r²SCAN+rVV10": {"on_each_member's_sign": {"agree": 4, "disagree": 0}, "on_each_pair's_order": {"agree": 6, "disagree": 0}, "mean_difference": 0.117, "mean_absolute_difference_as_percent_of_the_mean_size": 21.9, "mean_absolute_difference_in_changes_between_members_as_percent_of_their_mean_size": 35.7}, "ωB97M-V on a cluster against r²SCAN+rVV10": {"on_each_member's_sign": {"agree": 2, "disagree": 0}, "on_each_pair's_order": {"agree": 1, "disagree": 0}, "mean_difference": 0.21, "mean_absolute_difference_as_percent_of_the_mean_size": 47.7, "mean_absolute_difference_in_changes_between_members_as_percent_of_their_mean_size": 17.4}, "CCSD(T) on a cluster against r²SCAN+rVV10": {"on_each_member's_sign": {"agree": 2, "disagree": 0}, "on_each_pair's_order": {"agree": 1, "disagree": 0}, "mean_difference": 0.225, "mean_absolute_difference_as_percent_of_the_mean_size": 39.5, "mean_absolute_difference_in_changes_between_members_as_percent_of_their_mean_size": 20.8}}}, {"quantity": "the largest rise on the whole way from the reactants to the products, any desorption included, in eV", "methods_and_checks": [{"for": ["3C-SiC, at the two atoms of one dimer (bare Si and bare Si)"], "about": "Plane-wave PAW DFT on slabs in the DFT code, with no zero-point terms. A learned potential proposed the structures, r²SCAN+rVV10 converged them, and any other method is a single point on those. This sort of step missed our check against measurements. Against 3 measured activation energies of hydrides' and HCl's sticking on Si(001) and Ge(001), with zero-point terms added and the lowest of our mechanisms for each, r²SCAN+rVV10 was off by 0.33 eV on average (98% of their mean size), and too low in each. On the same structures the error was 0.26 eV (77%) in HSE06-D3(BJ), 0.21 eV (62%) in rev-vdW-DF2, 0.19 eV (57%) in RPBE. An apparent activation energy of sticking is only a rough measure of the saddle's energy from the gas. RPBE has no dispersion term, so can put a state that dispersion binds, as it does a large adsorbed molecule, far too high. The methods' agreement is therefore also counted without it."}, {"for": ["Ge, at the two atoms of one dimer (bare Ge and bare Ge)", "Si, at the two atoms of one dimer (bare Si and bare Si)", "diamond, at the two atoms of one dimer (bare C and bare C)"], "about": "Plane-wave PAW DFT on slabs in the DFT code, with no zero-point terms. A learned potential proposed the structures, r²SCAN+rVV10 converged them, and any other method is a single point on those. This sort of step missed our check against measurements. Against 3 measured activation energies of hydrides' and HCl's sticking on Si(001) and Ge(001), with zero-point terms added and the lowest of our mechanisms for each, r²SCAN+rVV10 was off by 0.33 eV on average (98% of their mean size), and too low in each. On the same structures the error was 0.26 eV (77%) in HSE06-D3(BJ), 0.21 eV (62%) in rev-vdW-DF2, 0.19 eV (57%) in RPBE. An apparent activation energy of sticking is only a rough measure of the saddle's energy from the gas. RPBE has no dispersion term, so can put a state that dispersion binds, as it does a large adsorbed molecule, far too high. The methods' agreement is therefore also counted without it. A value “on a cluster” is a hybrid's on the slab, corrected to the named method on a cluster that is cut from it, and so isn't independent of that hybrid's."}], "members": [{"member": "3C-SiC, at the two atoms of one dimer (bare Si and bare Si)", "r²SCAN+rVV10": 0.34, "HSE06-D3(BJ)": 0.39, "rev-vdW-DF2": 0.35, "RPBE": 0.34}, {"member": "Ge, at the two atoms of one dimer (bare Ge and bare Ge)", "r²SCAN+rVV10": 0.67, "HSE06-D3(BJ)": 0.81, "rev-vdW-DF2": 0.75, "RPBE": 0.83, "ωB97M-V on a cluster": 0.92}, {"member": "Si, at the two atoms of one dimer (bare Si and bare Si)", "r²SCAN+rVV10": 0.21, "CCSD(T) on a cluster": 0.36, "HSE06-D3(BJ)": 0.29, "rev-vdW-DF2": 0.22, "RPBE": 0.26, "ωB97M-V on a cluster": 0.38}, {"member": "diamond, at the two atoms of one dimer (bare C and bare C)", "r²SCAN+rVV10": 0.93, "CCSD(T) on a cluster": 1.23, "HSE06-D3(BJ)": 1.01, "rev-vdW-DF2": 0.91, "RPBE": 1.19, "ωB97M-V": 1.0}], "agreement": {"margin": 0.03, "all methods but RPBE and ωB97M-V on a cluster and CCSD(T) on a cluster": {"on_each_member's_sign": {"agree": 4, "disagree": 0}, "on_each_pair's_order": {"agree": 6, "disagree": 0}}, "all methods": {"on_each_member's_sign": {"agree": 4, "disagree": 0}, "on_each_pair's_order": {"agree": 6, "disagree": 0}}, "HSE06-D3(BJ) against r²SCAN+rVV10": {"on_each_member's_sign": {"agree": 4, "disagree": 0}, "on_each_pair's_order": {"agree": 6, "disagree": 0}, "mean_difference": 0.0875, "mean_absolute_difference_as_percent_of_the_mean_size": 16.3, "mean_absolute_difference_in_changes_between_members_as_percent_of_their_mean_size": 10.8}, "rev-vdW-DF2 against r²SCAN+rVV10": {"on_each_member's_sign": {"agree": 4, "disagree": 0}, "on_each_pair's_order": {"agree": 6, "disagree": 0}, "mean_difference": 0.02, "mean_absolute_difference_as_percent_of_the_mean_size": 5.6, "mean_absolute_difference_in_changes_between_members_as_percent_of_their_mean_size": 12.0}, "RPBE against r²SCAN+rVV10": {"on_each_member's_sign": {"agree": 4, "disagree": 0}, "on_each_pair's_order": {"agree": 6, "disagree": 0}, "mean_difference": 0.117, "mean_absolute_difference_as_percent_of_the_mean_size": 21.9, "mean_absolute_difference_in_changes_between_members_as_percent_of_their_mean_size": 35.7}, "ωB97M-V on a cluster against r²SCAN+rVV10": {"on_each_member's_sign": {"agree": 2, "disagree": 0}, "on_each_pair's_order": {"agree": 1, "disagree": 0}, "mean_difference": 0.21, "mean_absolute_difference_as_percent_of_the_mean_size": 47.7, "mean_absolute_difference_in_changes_between_members_as_percent_of_their_mean_size": 17.4}, "CCSD(T) on a cluster against r²SCAN+rVV10": {"on_each_member's_sign": {"agree": 2, "disagree": 0}, "on_each_pair's_order": {"agree": 1, "disagree": 0}, "mean_difference": 0.225, "mean_absolute_difference_as_percent_of_the_mean_size": 39.5, "mean_absolute_difference_in_changes_between_members_as_percent_of_their_mean_size": 20.8}}}, {"quantity": "the saddle's energy from the gas, in eV", "methods_and_checks": [{"for": ["3C-SiC, at the two atoms of one dimer (bare Si and bare Si)"], "about": "Plane-wave PAW DFT on slabs in the DFT code, with no zero-point terms. A learned potential proposed the structures, r²SCAN+rVV10 converged them, and any other method is a single point on those. This sort of step missed our check against measurements. Against 3 measured activation energies of hydrides' and HCl's sticking on Si(001) and Ge(001), with zero-point terms added and the lowest of our mechanisms for each, r²SCAN+rVV10 was off by 0.33 eV on average (98% of their mean size), and too low in each. On the same structures the error was 0.26 eV (77%) in HSE06-D3(BJ), 0.21 eV (62%) in rev-vdW-DF2, 0.19 eV (57%) in RPBE. An apparent activation energy of sticking is only a rough measure of the saddle's energy from the gas. RPBE has no dispersion term, so can put a state that dispersion binds, as it does a large adsorbed molecule, far too high. The methods' agreement is therefore also counted without it."}, {"for": ["Ge, at the two atoms of one dimer (bare Ge and bare Ge)", "Si, at the two atoms of one dimer (bare Si and bare Si)", "diamond, at the two atoms of one dimer (bare C and bare C)"], "about": "Plane-wave PAW DFT on slabs in the DFT code, with no zero-point terms. A learned potential proposed the structures, r²SCAN+rVV10 converged them, and any other method is a single point on those. This sort of step missed our check against measurements. Against 3 measured activation energies of hydrides' and HCl's sticking on Si(001) and Ge(001), with zero-point terms added and the lowest of our mechanisms for each, r²SCAN+rVV10 was off by 0.33 eV on average (98% of their mean size), and too low in each. On the same structures the error was 0.26 eV (77%) in HSE06-D3(BJ), 0.21 eV (62%) in rev-vdW-DF2, 0.19 eV (57%) in RPBE. An apparent activation energy of sticking is only a rough measure of the saddle's energy from the gas. RPBE has no dispersion term, so can put a state that dispersion binds, as it does a large adsorbed molecule, far too high. The methods' agreement is therefore also counted without it. A value “on a cluster” is a hybrid's on the slab, corrected to the named method on a cluster that is cut from it, and so isn't independent of that hybrid's."}], "members": [{"member": "3C-SiC, at the two atoms of one dimer (bare Si and bare Si)", "r²SCAN+rVV10": -0.95, "HSE06-D3(BJ)": -0.91, "rev-vdW-DF2": -0.76, "RPBE": -0.31}, {"member": "Ge, at the two atoms of one dimer (bare Ge and bare Ge)", "r²SCAN+rVV10": 0.07, "HSE06-D3(BJ)": 0.27, "rev-vdW-DF2": 0.28, "RPBE": 0.62, "ωB97M-V on a cluster": 0.29}, {"member": "Si, at the two atoms of one dimer (bare Si and bare Si)", "r²SCAN+rVV10": -0.57, "CCSD(T) on a cluster": -0.31, "HSE06-D3(BJ)": -0.46, "rev-vdW-DF2": -0.45, "RPBE": -0.09, "ωB97M-V on a cluster": -0.44}, {"member": "diamond, at the two atoms of one dimer (bare C and bare C)", "r²SCAN+rVV10": 0.59, "CCSD(T) on a cluster": 0.94, "HSE06-D3(BJ)": 0.69, "rev-vdW-DF2": 0.6, "RPBE": 1.1, "ωB97M-V": 0.69}], "agreement": {"margin": 0.03, "all methods but RPBE and ωB97M-V on a cluster and CCSD(T) on a cluster": {"on_each_member's_sign": {"agree": 4, "disagree": 0}, "on_each_pair's_order": {"agree": 6, "disagree": 0}}, "all methods": {"on_each_member's_sign": {"agree": 4, "disagree": 0}, "on_each_pair's_order": {"agree": 6, "disagree": 0}}, "HSE06-D3(BJ) against r²SCAN+rVV10": {"on_each_member's_sign": {"agree": 4, "disagree": 0}, "on_each_pair's_order": {"agree": 6, "disagree": 0}, "mean_difference": 0.112, "mean_absolute_difference_as_percent_of_the_mean_size": 20.6, "mean_absolute_difference_in_changes_between_members_as_percent_of_their_mean_size": 9.3}, "rev-vdW-DF2 against r²SCAN+rVV10": {"on_each_member's_sign": {"agree": 4, "disagree": 0}, "on_each_pair's_order": {"agree": 6, "disagree": 0}, "mean_difference": 0.132, "mean_absolute_difference_as_percent_of_the_mean_size": 24.3, "mean_absolute_difference_in_changes_between_members_as_percent_of_their_mean_size": 12.7}, "RPBE against r²SCAN+rVV10": {"on_each_member's_sign": {"agree": 4, "disagree": 0}, "on_each_pair's_order": {"agree": 6, "disagree": 0}, "mean_difference": 0.545, "mean_absolute_difference_as_percent_of_the_mean_size": 100.0, "mean_absolute_difference_in_changes_between_members_as_percent_of_their_mean_size": 9.9}, "ωB97M-V on a cluster against r²SCAN+rVV10": {"on_each_member's_sign": {"agree": 2, "disagree": 0}, "on_each_pair's_order": {"agree": 1, "disagree": 0}, "mean_difference": 0.175, "mean_absolute_difference_as_percent_of_the_mean_size": 54.7, "mean_absolute_difference_in_changes_between_members_as_percent_of_their_mean_size": 14.1}, "CCSD(T) on a cluster against r²SCAN+rVV10": {"on_each_member's_sign": {"agree": 2, "disagree": 0}, "on_each_pair's_order": {"agree": 1, "disagree": 0}, "mean_difference": 0.305, "mean_absolute_difference_as_percent_of_the_mean_size": 52.6, "mean_absolute_difference_in_changes_between_members_as_percent_of_their_mean_size": 7.8}}}, {"quantity": "the adsorption energy, in eV", "methods_and_checks": [{"for": ["3C-SiC, at the two atoms of one dimer (bare Si and bare Si)"], "about": "Plane-wave PAW DFT on slabs in the DFT code, with no zero-point terms. A learned potential proposed the structures, r²SCAN+rVV10 converged them, and any other method is a single point on those. This sort of step missed our check against measurements. Against 3 measured activation energies of hydrides' and HCl's sticking on Si(001) and Ge(001), with zero-point terms added and the lowest of our mechanisms for each, r²SCAN+rVV10 was off by 0.33 eV on average (98% of their mean size), and too low in each. On the same structures the error was 0.26 eV (77%) in HSE06-D3(BJ), 0.21 eV (62%) in rev-vdW-DF2, 0.19 eV (57%) in RPBE. An apparent activation energy of sticking is only a rough measure of the saddle's energy from the gas. RPBE has no dispersion term, so can put a state that dispersion binds, as it does a large adsorbed molecule, far too high. The methods' agreement is therefore also counted without it."}, {"for": ["Ge, at the two atoms of one dimer (bare Ge and bare Ge)", "Si, at the two atoms of one dimer (bare Si and bare Si)", "diamond, at the two atoms of one dimer (bare C and bare C)"], "about": "Plane-wave PAW DFT on slabs in the DFT code, with no zero-point terms. A learned potential proposed the structures, r²SCAN+rVV10 converged them, and any other method is a single point on those. This sort of step missed our check against measurements. Against 3 measured activation energies of hydrides' and HCl's sticking on Si(001) and Ge(001), with zero-point terms added and the lowest of our mechanisms for each, r²SCAN+rVV10 was off by 0.33 eV on average (98% of their mean size), and too low in each. On the same structures the error was 0.26 eV (77%) in HSE06-D3(BJ), 0.21 eV (62%) in rev-vdW-DF2, 0.19 eV (57%) in RPBE. An apparent activation energy of sticking is only a rough measure of the saddle's energy from the gas. RPBE has no dispersion term, so can put a state that dispersion binds, as it does a large adsorbed molecule, far too high. The methods' agreement is therefore also counted without it. A value “on a cluster” is a hybrid's on the slab, corrected to the named method on a cluster that is cut from it, and so isn't independent of that hybrid's."}], "members": [{"member": "3C-SiC, at the two atoms of one dimer (bare Si and bare Si)", "r²SCAN+rVV10": -1.29, "HSE06-D3(BJ)": -1.3, "rev-vdW-DF2": -1.1, "RPBE": -0.64}, {"member": "Ge, at the two atoms of one dimer (bare Ge and bare Ge)", "r²SCAN+rVV10": -0.61, "HSE06-D3(BJ)": -0.55, "rev-vdW-DF2": -0.48, "RPBE": -0.21, "ωB97M-V on a cluster": -0.63}, {"member": "Si, at the two atoms of one dimer (bare Si and bare Si)", "r²SCAN+rVV10": -0.78, "CCSD(T) on a cluster": -0.67, "HSE06-D3(BJ)": -0.75, "rev-vdW-DF2": -0.67, "RPBE": -0.35, "ωB97M-V on a cluster": -0.82}, {"member": "diamond, at the two atoms of one dimer (bare C and bare C)", "r²SCAN+rVV10": -0.34, "CCSD(T) on a cluster": -0.29, "HSE06-D3(BJ)": -0.31, "rev-vdW-DF2": -0.31, "RPBE": -0.09, "ωB97M-V": -0.3}], "agreement": {"margin": 0.03, "all methods but RPBE and ωB97M-V on a cluster and CCSD(T) on a cluster": {"on_each_member's_sign": {"agree": 4, "disagree": 0}, "on_each_pair's_order": {"agree": 6, "disagree": 0}}, "all methods": {"on_each_member's_sign": {"agree": 4, "disagree": 0}, "on_each_pair's_order": {"agree": 6, "disagree": 0}}, "HSE06-D3(BJ) against r²SCAN+rVV10": {"on_each_member's_sign": {"agree": 4, "disagree": 0}, "on_each_pair's_order": {"agree": 6, "disagree": 0}, "mean_difference": 0.0275, "mean_absolute_difference_as_percent_of_the_mean_size": 4.3, "mean_absolute_difference_in_changes_between_members_as_percent_of_their_mean_size": 7.0}, "rev-vdW-DF2 against r²SCAN+rVV10": {"on_each_member's_sign": {"agree": 4, "disagree": 0}, "on_each_pair's_order": {"agree": 6, "disagree": 0}, "mean_difference": 0.115, "mean_absolute_difference_as_percent_of_the_mean_size": 15.2, "mean_absolute_difference_in_changes_between_members_as_percent_of_their_mean_size": 16.6}, "RPBE against r²SCAN+rVV10": {"on_each_member's_sign": {"agree": 4, "disagree": 0}, "on_each_pair's_order": {"agree": 6, "disagree": 0}, "mean_difference": 0.432, "mean_absolute_difference_as_percent_of_the_mean_size": 57.3, "mean_absolute_difference_in_changes_between_members_as_percent_of_their_mean_size": 40.7}, "ωB97M-V on a cluster against r²SCAN+rVV10": {"on_each_member's_sign": {"agree": 2, "disagree": 0}, "on_each_pair's_order": {"agree": 1, "disagree": 0}, "mean_difference": -0.03, "mean_absolute_difference_as_percent_of_the_mean_size": 4.3, "mean_absolute_difference_in_changes_between_members_as_percent_of_their_mean_size": 11.8}, "CCSD(T) on a cluster against r²SCAN+rVV10": {"on_each_member's_sign": {"agree": 2, "disagree": 0}, "on_each_pair's_order": {"agree": 1, "disagree": 0}, "mean_difference": 0.08, "mean_absolute_difference_as_percent_of_the_mean_size": 14.3, "mean_absolute_difference_in_changes_between_members_as_percent_of_their_mean_size": 13.6}}}, {"quantity": "the reaction energy, in eV", "methods_and_checks": [{"for": ["3C-SiC, at the two atoms of one dimer (bare Si and bare Si)"], "about": "Plane-wave PAW DFT on slabs in the DFT code, with no zero-point terms. A learned potential proposed the structures, r²SCAN+rVV10 converged them, and any other method is a single point on those. This sort of step missed our check against measurements. Against 3 measured activation energies of hydrides' and HCl's sticking on Si(001) and Ge(001), with zero-point terms added and the lowest of our mechanisms for each, r²SCAN+rVV10 was off by 0.33 eV on average (98% of their mean size), and too low in each. On the same structures the error was 0.26 eV (77%) in HSE06-D3(BJ), 0.21 eV (62%) in rev-vdW-DF2, 0.19 eV (57%) in RPBE. An apparent activation energy of sticking is only a rough measure of the saddle's energy from the gas. RPBE has no dispersion term, so can put a state that dispersion binds, as it does a large adsorbed molecule, far too high. The methods' agreement is therefore also counted without it."}, {"for": ["Ge, at the two atoms of one dimer (bare Ge and bare Ge)", "Si, at the two atoms of one dimer (bare Si and bare Si)", "diamond, at the two atoms of one dimer (bare C and bare C)"], "about": "Plane-wave PAW DFT on slabs in the DFT code, with no zero-point terms. A learned potential proposed the structures, r²SCAN+rVV10 converged them, and any other method is a single point on those. This sort of step missed our check against measurements. Against 3 measured activation energies of hydrides' and HCl's sticking on Si(001) and Ge(001), with zero-point terms added and the lowest of our mechanisms for each, r²SCAN+rVV10 was off by 0.33 eV on average (98% of their mean size), and too low in each. On the same structures the error was 0.26 eV (77%) in HSE06-D3(BJ), 0.21 eV (62%) in rev-vdW-DF2, 0.19 eV (57%) in RPBE. An apparent activation energy of sticking is only a rough measure of the saddle's energy from the gas. RPBE has no dispersion term, so can put a state that dispersion binds, as it does a large adsorbed molecule, far too high. The methods' agreement is therefore also counted without it. A value “on a cluster” is a hybrid's on the slab, corrected to the named method on a cluster that is cut from it, and so isn't independent of that hybrid's."}], "members": [{"member": "3C-SiC, at the two atoms of one dimer (bare Si and bare Si)", "r²SCAN+rVV10": -4.0, "HSE06-D3(BJ)": -3.98, "rev-vdW-DF2": -3.6, "RPBE": -3.16}, {"member": "Ge, at the two atoms of one dimer (bare Ge and bare Ge)", "r²SCAN+rVV10": -1.42, "HSE06-D3(BJ)": -1.28, "rev-vdW-DF2": -1.02, "RPBE": -0.77, "ωB97M-V on a cluster": -1.42}, {"member": "Si, at the two atoms of one dimer (bare Si and bare Si)", "r²SCAN+rVV10": -2.81, "CCSD(T) on a cluster": -2.71, "HSE06-D3(BJ)": -2.65, "rev-vdW-DF2": -2.54, "RPBE": -2.22, "ωB97M-V on a cluster": -2.83}, {"member": "diamond, at the two atoms of one dimer (bare C and bare C)", "r²SCAN+rVV10": -3.03, "CCSD(T) on a cluster": -2.9, "HSE06-D3(BJ)": -3.06, "rev-vdW-DF2": -2.82, "RPBE": -2.28, "ωB97M-V": -3.11}], "agreement": {"margin": 0.03, "all methods but RPBE and ωB97M-V on a cluster and CCSD(T) on a cluster": {"on_each_member's_sign": {"agree": 4, "disagree": 0}, "on_each_pair's_order": {"agree": 6, "disagree": 0}}, "all methods": {"on_each_member's_sign": {"agree": 4, "disagree": 0}, "on_each_pair's_order": {"agree": 6, "disagree": 0}}, "HSE06-D3(BJ) against r²SCAN+rVV10": {"on_each_member's_sign": {"agree": 4, "disagree": 0}, "on_each_pair's_order": {"agree": 6, "disagree": 0}, "mean_difference": 0.0725, "mean_absolute_difference_as_percent_of_the_mean_size": 3.1, "mean_absolute_difference_in_changes_between_members_as_percent_of_their_mean_size": 8.7}, "rev-vdW-DF2 against r²SCAN+rVV10": {"on_each_member's_sign": {"agree": 4, "disagree": 0}, "on_each_pair's_order": {"agree": 6, "disagree": 0}, "mean_difference": 0.32, "mean_absolute_difference_as_percent_of_the_mean_size": 11.4, "mean_absolute_difference_in_changes_between_members_as_percent_of_their_mean_size": 8.8}, "RPBE against r²SCAN+rVV10": {"on_each_member's_sign": {"agree": 4, "disagree": 0}, "on_each_pair's_order": {"agree": 6, "disagree": 0}, "mean_difference": 0.707, "mean_absolute_difference_as_percent_of_the_mean_size": 25.1, "mean_absolute_difference_in_changes_between_members_as_percent_of_their_mean_size": 10.7}, "ωB97M-V on a cluster against r²SCAN+rVV10": {"on_each_member's_sign": {"agree": 2, "disagree": 0}, "on_each_pair's_order": {"agree": 1, "disagree": 0}, "mean_difference": -0.01, "mean_absolute_difference_as_percent_of_the_mean_size": 0.5, "mean_absolute_difference_in_changes_between_members_as_percent_of_their_mean_size": 1.4}, "CCSD(T) on a cluster against r²SCAN+rVV10": {"on_each_member's_sign": {"agree": 2, "disagree": 0}, "on_each_pair's_order": {"agree": 1, "disagree": 0}, "mean_difference": 0.115, "mean_absolute_difference_as_percent_of_the_mean_size": 3.9, "mean_absolute_difference_in_changes_between_members_as_percent_of_their_mean_size": 13.6}}}]}